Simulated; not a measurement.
{"formula": "Ag4CdGe2S7", "space_group": "Cc", "property": "phonon spectrum", "method": {"name": "harmonic phonons by finite displacements in r²SCAN", "program": "The DFT code for the forces and phonopy 4.13 for the dynamical matrices, with our own scripts for the force constants, their interpolation and the sums", "known_error": "In our tests of r²SCAN on insulators without moments, the highest optical frequency at Γ, without any longitudinal shift, was typically 1.3% from the measured one (91 crystals) and the entropy at 298 K 1.2% (62), with nine in ten within about 6 and 4%, but one soft polar mode was 30% too low. Those tests had phonopy's usual interpolation, and not this one, which hasn't been tested against measurement. It's least sure for the softest sound waves, which it can make too stiff or too soft, and so for the displacements, above all in layers, chains or molecules."}, "notes": ["The force constants are from frozen waves at 6 distinct wavevectors, on a superlattice that is at least 13 Å across.", "The LO–TO splitting is from Born charges and ε∞ found by perturbation theory with r²SCAN.", "The optical frequencies at Γ are without the shift of the longitudinal modes.", "The sums over the modes are given whether or not the crystal survives to each temperature, and leave out anharmonicity and thermal expansion.", "An instability between the calculated wavevectors could be missed, as could a weak one to a uniform strain.", "The Debye temperature is that of a Debye spectrum with the same mean frequency, and can lie far from the usual one, which rests on the sound waves.", "Wavevectors q are in the reciprocal axes of the conventional cell.", "The remaining notes are on the crystal's structure and ground state.", "r²SCAN puts Cu's and Ag's filled d levels too high, so such a compound's gap is typically 0.6 to 1.1 eV too narrow, and can close."], "structure": {"cell": {"a": 17.568, "b": 6.834, "c": 10.588, "beta": 93.36}, "sites": [["Ag", "4a", 0, 0.1178, 0], ["Ag", "4a", 0.0683, 0.2998, 0.3547], ["Ag", "4a", 0.2182, 0.3148, 0.0744], ["Ag", "4a", 0.2752, 0.1703, 0.4543], ["Cd", "4a", 0.4275, 0.1697, 0.1657], ["Ge", "4a", 0.138, 0.1799, 0.711], ["Ge", "4a", 0.349, 0.3279, 0.7849], ["S", "4a", 0.046, 0.3245, 0.8143], ["S", "4a", 0.1098, 0.1252, 0.1656], ["S", "4a", 0.1636, 0.3421, 0.5412], ["S", "4a", 0.2445, 0.1722, 0.8571], ["S", "4a", 0.3185, 0.3591, 0.2557], ["S", "4a", 0.3895, 0.1852, 0.6127], ["S", "4a", 0.4398, 0.2917, 0.9379]], "relaxed_in": "r²SCAN", "starting_structure": "a calculated one from the Materials Project"}, "values": {"has_imaginary_modes": false, "highest_frequency_cm-1": 423, "optical_frequencies_at_gamma_cm-1": [24, 27, 30, 30, 32, 34, 36, 37, 39, 41, 43, 45, 45, 47, 48, 52, 58, 60, 63, 64, 66, 68, 70, 74, 77, 78, 90, 109, 116, 117, 123, 126, 133, 133, 134, 139, 140, 158, 169, 181, 183, 192, 198, 209, 209, 210, 211, 220, 224, 230, 235, 237, 239, 241, 242, 243, 248, 255, 257, 263, 267, 270, 271, 272, 274, 299, 299, 333, 336, 353, 354, 363, 366, 372, 379, 382, 389, 395, 402, 410, 415], "highest_longitudinal_frequency_at_gamma_cm-1": 423, "frequencies_at_zone_boundary_cm-1": {"q = (1, 0, 0)": [20, 24, 26, 26, 27, 31, 32, 34, 35, 36, 37, 38, 41, 42, 45, 48, 49, 50, 54, 58, 59, 61, 64, 64, 69, 70, 74, 79, 80, 91, 104, 110, 118, 120, 130, 130, 132, 136, 136, 137, 158, 165, 183, 186, 192, 195, 207, 207, 210, 214, 222, 225, 232, 236, 240, 240, 242, 243, 250, 253, 258, 258, 260, 266, 267, 271, 274, 276, 298, 304, 334, 342, 354, 361, 362, 365, 373, 380, 388, 389, 396, 402, 411, 415], "q = (0, 0, 1/2)": [21, 21, 25, 25, 29, 29, 32, 32, 33, 33, 39, 39, 44, 44, 46, 46, 48, 48, 56, 56, 61, 61, 66, 66, 69, 69, 73, 73, 79, 79, 113, 113, 121, 121, 129, 129, 134, 134, 140, 140, 164, 164, 183, 183, 195, 195, 209, 209, 211, 211, 222, 222, 233, 233, 238, 238, 242, 242, 245, 245, 256, 256, 267, 267, 270, 270, 275, 275, 301, 301, 334, 334, 354, 354, 364, 364, 379, 379, 386, 386, 402, 402, 416, 416], "q = (1/2, 1/2, 0)": [22, 24, 27, 30, 30, 31, 32, 35, 36, 37, 38, 39, 40, 42, 45, 46, 47, 52, 57, 58, 62, 64, 66, 67, 67, 70, 76, 81, 87, 90, 114, 116, 123, 125, 128, 132, 134, 136, 138, 142, 160, 162, 185, 187, 190, 191, 201, 208, 210, 214, 221, 222, 232, 234, 237, 242, 243, 245, 249, 251, 257, 260, 261, 264, 266, 268, 274, 276, 298, 299, 336, 337, 353, 354, 363, 365, 376, 380, 386, 391, 398, 402, 416, 423], "q = (1/2, 1/2, 1/2)": [23, 25, 27, 30, 30, 32, 32, 34, 35, 36, 39, 40, 41, 43, 44, 46, 49, 52, 55, 60, 61, 62, 65, 66, 68, 70, 79, 81, 85, 93, 115, 115, 121, 126, 129, 130, 134, 136, 139, 141, 161, 162, 185, 187, 190, 191, 205, 205, 210, 213, 220, 222, 232, 234, 238, 240, 241, 245, 248, 251, 256, 259, 263, 264, 266, 270, 273, 277, 298, 300, 336, 336, 353, 355, 363, 365, 376, 377, 388, 391, 398, 401, 419, 420], "q = (1, 0, 1/2)": [23, 23, 26, 26, 30, 30, 34, 34, 36, 36, 39, 39, 40, 40, 43, 43, 49, 49, 56, 56, 61, 61, 64, 64, 71, 71, 76, 76, 85, 85, 110, 110, 121, 121, 131, 131, 133, 133, 134, 134, 161, 161, 187, 187, 192, 192, 206, 206, 212, 212, 225, 225, 234, 234, 238, 238, 241, 241, 251, 251, 257, 257, 264, 264, 270, 270, 275, 275, 300, 300, 337, 337, 356, 356, 363, 363, 379, 379, 387, 387, 400, 400, 414, 414]}, "dispersion_cm-1": {"(ζ, 0, 0)": {"ζ = 0": [0, 0, 0, 24, 27, 30, 30, 32, 33, 36, 37, 39, 41, 43, 45, 46, 47, 48, 52, 58, 60, 63, 64, 66, 68, 70, 74, 77, 78, 90, 110, 116, 117, 123, 126, 133, 133, 134, 139, 141, 158, 169, 181, 183, 193, 198, 209, 210, 211, 212, 220, 224, 230, 237, 239, 241, 242, 243, 245, 249, 257, 262, 264, 267, 270, 271, 272, 274, 299, 303, 333, 342, 353, 360, 363, 367, 372, 379, 388, 389, 395, 403, 411, 415], "ζ = 1/2*": [15, 19, 24, 25, 29, 29, 31, 33, 34, 36, 39, 39, 41, 42, 44, 45, 46, 49, 52, 56, 60, 62, 64, 65, 69, 69, 74, 79, 79, 91, 109, 113, 118, 120, 129, 132, 134, 135, 137, 139, 158, 167, 183, 184, 192, 197, 208, 208, 211, 214, 221, 224, 231, 237, 240, 240, 241, 244, 248, 249, 257, 260, 265, 266, 267, 271, 273, 275, 298, 304, 334, 342, 354, 361, 363, 366, 373, 380, 388, 389, 396, 402, 411, 415], "ζ = 1": [20, 24, 26, 26, 27, 31, 32, 34, 35, 36, 37, 38, 41, 42, 45, 48, 49, 50, 54, 58, 59, 61, 64, 64, 69, 70, 74, 79, 80, 91, 104, 110, 118, 120, 130, 130, 132, 136, 136, 137, 158, 165, 183, 186, 192, 195, 207, 207, 210, 214, 222, 225, 232, 236, 240, 240, 242, 243, 250, 253, 258, 258, 260, 266, 267, 271, 274, 276, 298, 304, 334, 342, 354, 361, 362, 365, 373, 380, 388, 389, 396, 402, 411, 415]}, "(0, ζ, 0)": {"ζ = 0": [0, 0, 0, 24, 27, 30, 30, 32, 34, 36, 37, 39, 41, 43, 45, 45, 47, 48, 52, 58, 60, 63, 64, 66, 68, 70, 74, 77, 78, 90, 109, 116, 123, 124, 127, 133, 133, 134, 140, 140, 158, 169, 182, 183, 192, 199, 209, 210, 210, 211, 223, 224, 230, 235, 239, 239, 241, 243, 244, 248, 255, 257, 263, 267, 270, 272, 274, 274, 299, 299, 334, 336, 353, 353, 364, 366, 372, 382, 385, 391, 395, 407, 410, 423], "ζ = 1/2*": [22, 26, 27, 28, 30, 31, 32, 34, 36, 37, 38, 40, 40, 42, 43, 46, 47, 52, 57, 59, 61, 64, 66, 67, 68, 70, 76, 81, 85, 92, 113, 116, 123, 126, 128, 131, 133, 136, 139, 142, 160, 162, 185, 187, 189, 191, 201, 208, 211, 214, 220, 222, 231, 234, 238, 241, 242, 246, 250, 250, 257, 258, 262, 264, 266, 269, 273, 276, 298, 299, 336, 336, 353, 355, 362, 365, 376, 380, 386, 391, 398, 402, 416, 423], "ζ = 1": [20, 24, 26, 26, 27, 31, 32, 34, 35, 36, 37, 38, 41, 42, 45, 48, 49, 50, 54, 58, 59, 61, 64, 64, 69, 70, 74, 79, 80, 91, 104, 110, 118, 120, 130, 130, 132, 136, 136, 137, 158, 165, 183, 186, 192, 195, 207, 207, 210, 214, 222, 225, 232, 236, 240, 240, 242, 243, 250, 253, 258, 258, 260, 266, 267, 271, 274, 276, 298, 304, 334, 342, 354, 361, 362, 365, 373, 380, 388, 389, 396, 402, 411, 415]}, "(0, 0, ζ)": {"ζ = 0": [0, 0, 0, 24, 27, 30, 30, 32, 33, 36, 37, 39, 41, 43, 45, 45, 47, 48, 53, 58, 60, 63, 64, 66, 68, 70, 74, 77, 78, 90, 111, 116, 117, 125, 126, 133, 133, 135, 139, 140, 159, 169, 181, 183, 193, 198, 209, 209, 211, 211, 220, 225, 230, 235, 237, 240, 242, 242, 243, 248, 256, 257, 265, 267, 270, 271, 274, 276, 299, 303, 333, 336, 353, 355, 363, 366, 378, 379, 384, 389, 401, 403, 415, 416], "ζ = 1/4*": [13, 15, 23, 25, 28, 30, 31, 33, 33, 35, 36, 39, 41, 42, 45, 45, 46, 48, 52, 57, 61, 62, 65, 66, 69, 70, 73, 78, 78, 85, 111, 115, 118, 123, 127, 132, 133, 135, 139, 140, 160, 167, 182, 184, 193, 197, 209, 209, 210, 211, 220, 225, 231, 235, 238, 239, 241, 242, 243, 247, 256, 257, 265, 268, 269, 271, 274, 276, 299, 303, 333, 336, 354, 355, 363, 366, 378, 379, 385, 388, 401, 402, 415, 416], "ζ = 1/2": [21, 21, 25, 25, 29, 29, 32, 32, 33, 33, 39, 39, 44, 44, 46, 46, 48, 48, 56, 56, 61, 61, 66, 66, 69, 69, 73, 73, 79, 79, 113, 113, 121, 121, 129, 129, 134, 134, 140, 140, 164, 164, 183, 183, 195, 195, 209, 209, 211, 211, 222, 222, 233, 233, 238, 238, 242, 242, 245, 245, 256, 256, 267, 267, 270, 270, 275, 275, 301, 301, 334, 334, 354, 354, 364, 364, 379, 379, 386, 386, 402, 402, 416, 416]}}, "density_of_states": {"bin_width_cm-1": 25, "percent_of_modes": [2, 18, 11, 4, 4, 7, 2, 5, 7, 9, 9, 3, 1, 2, 5, 6, 4]}, "mean_frequency_cm-1": 179, "mean_frequency_by_element_cm-1": {"Ag": 66, "Cd": 92, "Ge": 202, "S": 250}, "debye_temperature_of_the_mean_frequency_K": 344, "widest_gap_cm-1": 26, "branch_groups": [{"branches": 30, "range_cm-1": [0, 93], "kinetic_energy_percent": {"Ag": 68, "Cd": 15, "S": 11}}, {"branches": 10, "range_cm-1": [104, 142], "kinetic_energy_percent": {"Ge": 45, "S": 28, "Ag": 20}}, {"branches": 2, "range_cm-1": [158, 169], "kinetic_energy_percent": {"Ge": 57, "S": 30}}, {"branches": 26, "range_cm-1": [181, 277], "kinetic_energy_percent": {"S": 88}}, {"branches": 2, "range_cm-1": [298, 307], "kinetic_energy_percent": {"S": 85, "Ge": 14}}, {"branches": 2, "range_cm-1": [333, 342], "kinetic_energy_percent": {"S": 86, "Ge": 13}}, {"branches": 12, "range_cm-1": [353, 423], "kinetic_energy_percent": {"S": 75, "Ge": 25}}], "zero_point_energy_meV_per_atom": 33.3, "vibrational_free_energy_meV_per_atom": {"50 K": 32, "100 K": 25, "200 K": 2, "298 K": -32, "600 K": -178, "1000 K": -431}, "vibrational_entropy_J_per_K_mol_atoms": {"50 K": 7.8, "100 K": 16.1, "200 K": 28.7, "298 K": 37.5, "600 K": 54.2, "1000 K": 66.7}, "isochoric_heat_capacity_J_per_K_mol_atoms": {"50 K": 9.2, "100 K": 15.1, "200 K": 21.0, "298 K": 22.9, "600 K": 24.4, "1000 K": 24.7}, "isochoric_specific_heat_at_298_K_J_per_g_K": 0.351, "mean_on_site_force_constant_N_per_m": {"Ag": 44, "Cd": 87, "Ge": 239, "S": 135}, "rms_displacement_along_one_axis_at_298_K_Å": {"Ag": 0.2, "Cd": 0.148, "Ge": 0.108, "S": 0.134}, "rms_displacement_along_one_axis_at_0_K_Å": {"Ag": 0.059, "Cd": 0.049, "Ge": 0.043, "S": 0.055}, "rms_displacement_by_axis_at_298_K_Å": {"Ag": {"a": 0.193, "b": 0.216, "c": 0.191}, "Cd": {"a": 0.146, "b": 0.151, "c": 0.148}, "Ge": {"a": 0.106, "b": 0.108, "c": 0.11}, "S": {"a": 0.134, "b": 0.139, "c": 0.129}}}, "ground_state": {"method": "r²SCAN", "program": "dft", "energy_above_hull_meV_per_atom": 4, "magnetic_order": "none"}, "notes_on_the_results": {"notes": ["For the interpolation, each force constant, apart from the dipoles' part, which is summed by Ewald's method, is shared among its pair's periodic images, with weights that fall as the seventh power of their distance, and the shares are then adjusted to meet Born and Huang's conditions of rotational invariance and zero stress. That leaves the modes at the superlattice's own wavevectors as they were calculated.", "The zone's boundary is listed only where a wave doubles the cell. The softest mode there has 85% of its kinetic energy on Ag and 11% on S. Ag moves furthest.", "The dispersion's lines are in the reciprocal axes of the conventional cell, and run from Γ up to the wave that doubles the primitive cell. A point with * is interpolated, which is least sure for the lowest branches, and can make a real mode imaginary, or an imaginary one real. At ζ = 0 the longitudinal modes have their shift for that direction."]}, "run_times": {"this_property": ["r²SCAN single point, 379 runs: from 21 s (28 atoms, 48 k-points) to 2.1 min (56 atoms, 24 k-points) on 16 vCPUs (AMD EPYC), summing to 7.5 h.", "r²SCAN DFPT permittivity and Born charges with their ground state (28 atoms, 45 k-points, 144-point k-mesh for the density and further k-points of its own for the field's response): 9.7 min on 16 vCPUs (AMD EPYC).", "phonopy, phonon spectrum and thermal properties from given force constants (28 atoms): 26 s on 4 vCPUs (Intel Xeon).", "phonopy, phonon spectrum and thermal properties from given force constants (28 atoms): 97 s on 1 vCPU (Intel Xeon).", "phonopy, phonon density of states from given force constants (28 atoms): 29 s on 1 vCPU (Intel Xeon).", "phonopy, phonon dispersion from given force constants (28 atoms): 1 s on 1 vCPU (Intel Xeon).", "Together these used 123 vCPU-hours."]}}